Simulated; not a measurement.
{"formula": "SrGa2As2O7", "space_group": "R32", "property": "point defect", "of": {"defect": "Sr vacancy"}, "method": {"name": "r²SCAN supercell at one k-point, searched from several starting structures in PBEsol, corrected for its size, and set against HSE06's band edges", "program": "VASP 6.6.1, with our DFT code for the band edges and the permittivity, and pydefect 0.10.1 for the correction"}, "notes": ["Charges from +2 to −2 were calculated, in a supercell of 48 atoms whose images lie 10.1 Å apart. There, at one mean-value k-point, away from Γ, VASP relaxed ten defect structures with PBEsol, and then, with r²SCAN, the best at each charge that the defect held. A relaxation stops, often at its first step in the second functional, once it is predicted to gain under 4 meV more in the first or 8 meV in the second, and that gain is counted. One that runs out of steps may have up to 50 meV left. The size correction (after Kumagai and Oba) uses a static permittivity of 5.5 to 11.3 by axis.", "The remaining notes are on the crystal's structure and ground state.", "The gap in r²SCAN is typically 20 to 30% too narrow, by our tests."], "caution": "Some of these results are doubtful; see the notes after them.", "values": {"stable_charges": null, "transition_levels": null, "formation_energy_with_fermi_level_at_valence_band_top_eV": null, "formation_energy_with_fermi_level_in_mid_gap_eV": null}, "structure": {"cell": {"a": 5.26, "c": 24.33}, "sites": [["Sr", "3a", 0, 0, 0], ["Ga", "6c", 0, 0, 0.4275], ["As", "6c", 0, 0, 0.231], ["O", "3b", 0, 0, 0.5], ["O", "18f", 0.0209, 0.4006, 0.9353]], "relaxed_in": "r²SCAN", "starting_structure": "a calculated one from the Open Quantum Materials Database"}, "ground_state": {"method": "r²SCAN", "program": "our DFT code", "energy_above_hull_meV_per_atom": 10, "magnetic_order": "none"}, "notes_on_the_results": {"notes": ["The perfect crystal gains by a distortion that a defect or a carrier set off in another calculation, so it is probably unstable at 0 K, and these numbers are for the undistorted form.", "The band edges are HSE06's, by our DFT code, 5.4 eV apart. Aligned by the mean electrostatic potential, HSE06's valence-band top lies 0.53 eV below r²SCAN's, and its conduction-band bottom 0.37 eV above r²SCAN's, whose gap is 4.48 eV with the supercell's settings. Unless it is said below, a deep level stays put while those edges move, so its depth changes by that edge's shift.", "The defect's levels aren't settled, since at a charge of 0 and −1 the whole cell rearranged. Started from the same rearrangement, the perfect supercell gains nothing that matters in PBEsol, so the rearrangement is the defect's own, and reaches too far for this cell.", "The study goes on without counting those runs of the defect, so none of the numbers below is settled. That leaves no calculated state at a charge of 0, though one there may be stable. It may lie far lower, so any formation energy below may be far too high, and any charge beyond those that were calculated is a guess. As the Fermi level rises through the gap, the defect's charge goes from 0 to −1, then −2. (0/−1) isn't settled: at a charge of 0, a state that holds its hole may be missing. (−1/−2) lies 1.38 eV above the valence-band top and 4.00 eV below the conduction-band bottom. It isn't known whether the defect can turn positive. But one of the defect's orbitals is on the border between those that move with their band edge and those that don't, which leaves its deepest level (between 0.85 and 1.38 eV from the nearer band edge) and its level (−1/−2) unsettled.", "At a charge of −2, its 6 nearest O (at first 2.59 Å away) move about 0.05 Å outwards. At a charge of −1, with one unpaired electron, its 6 nearest O (at first 2.59 Å away) move about 0.05 Å outwards.", "Formation energy, not settled: 2.09 eV with the Fermi level in mid-gap (5.84 eV or less at the valence-band top and −3.29 eV at the conduction-band bottom), under the conditions of growth that favour the defect most, with a chemical potential, counted from the element at 0 K, of −5.38 eV for Sr, in equilibrium with solid SrAs₂O₄ (structure by analogy), solid As₂O₃ from the Materials Project and solid Sr₃(AsO₄)₂ from the Materials Project. Under the conditions that favour it least, it costs 0.16 eV more. Where the energy is below zero, the defect would form until it had moved the Fermi level. These energies put the crystal 10 meV per atom above its competing phases of other formulas, which is within the functional's error, so it is taken as level with them, which narrows the chemical potentials' range or fixes them.", "At a charge of −1 the defect can capture an electron from the conduction-band bottom, which frees 4.00 eV. Its luminescence isn't settled, since its level (−1/−2) turns on whether one of its orbitals moves with a band edge, which is in doubt, so these numbers are only for information. The atoms then move, by 0.8 amu^½ Å in mass-weighted distance, and give 0.32 eV to phonons, so the emission peaks at 3.68 eV. Of that relaxation, 0.26 eV is the correction for the cell's size, mostly for the ions' polarisation beyond it. The motion and its forces are only those within the cell. They relax too little within the cell for the phonons' energy to be told from noise, but by a classical estimate the band is 0.30 eV wide at half its height at 300 K. As it came, that energy is 64 meV, for a Huang–Rhys factor of 5.1, which is only for information. The two states' parabolas cross 10.5 eV up, which is the classical barrier to capture without light. Any error in HSE06's gap passes into these energies.", "At a charge of +2, 0 and −1 at least one starting structure didn't settle, or rearranged the whole cell, and is left out. At a charge of 0 or above, the vacancy's holes can bond the anions around it in many ways. So further starting structures brought those anions together, or moved one towards the empty site. The most promising new structures, if any, were also relaxed in r²SCAN, and count where it finds them clearly lower. A still lower one isn't ruled out. Not every starting structure settled in the search for a distortion that traps a hole at a charge of −2, so a lower state at a charge of −1 may have been missed.", "These further numbers aren't settled. States at a charge of 0 and −1 aren't counted, since the whole cell rearranged. If they are counted, then by r²SCAN's own states, at 0, −1 and −2, (0/−1) lies 0.13 eV inside the valence band, (−1/−2) lies 1.49 eV above the valence-band top and the uncounted state at a charge of 0 misses being stable by 0.13 eV. A carrier in a wide orbital is counted from its band edge there, and moves with it from r²SCAN to HSE06. The energy of so spread a hole depends on the cell. At its one k-point, the perfect crystal's highest filled level lies 0.08 eV below the valence-band top."], "on_the_method": {"known_error": "This sort of defect wasn't checked systematically, but donors' levels deeper than 0.1 eV were 0.4 eV from measured ones on average, and anion vacancies' 0.6 eV; formation energies were 0.5 eV off for Schottky and Frenkel pairs, nearly all in halides, and a like calculation of neutral oxygen vacancies was 0.8 eV off."}}, "run_times": {"this_property": ["Our DFT code, r²SCAN single point (12 atoms, 49 k-points): 8 s on 4 vCPUs (AMD EPYC).", "Our DFT code, HSE06 single point with band energies (12 atoms, 36 k-points, bands at 2 k-points): 37 s on 16 vCPUs (AMD EPYC).", "Our DFT code, r²SCAN single point with band energies (12 atoms, 108 k-points, bands at 4 k-points): 11 s on 4 vCPUs (AMD EPYC).", "Our DFT code, r²SCAN DFPT Γ-point phonons, permittivity and Born charges with their ground state (12 atoms, 49 k-points, further k-points of its own for the field's response): 16 s on 16 vCPUs (AMD EPYC).", "pydefect, finite-size charge corrections, 10 runs: 3 to 4 s each on 4 vCPUs (AMD EPYC), summing to 31 s.", "Its runs, timed or not, include those on the perfect crystal, and any on an element, but not those behind its hull of competing phases."]}}